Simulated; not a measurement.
{"formula": "ZrPdCuSi2", "space_group": "I-4m2", "property": "dilute substitutional solute", "of": {"solute": "Se"}, "method": {"name": "r²SCAN supercell, relaxed in a fixed cell and corrected for its strain", "program": "dft", "known_error": "In pure non-magnetic metals, plain r²SCAN missed 22 measured heats of solution by 0.13 eV on average and up to 0.5, 32 changes of volume by 0.6 Å³ and up to 3.8, with transition metals' the worst, and 18 bindings with a vacancy by 0.07 eV and up to 0.2, and all three heats at saturation were 0.3 to 0.7 eV too high; no compound was checked."}, "notes": ["One atom of Se took the place of one of Si or Zr or Cu or Pd in a supercell of 60 atoms that repeats every 10.3 Å, and the atoms were relaxed in the fixed cell. Each of four unlike sites was calculated."], "structure": {"cell": {"a": 3.811, "c": 10.333}, "sites": [["Zr", "2a", 0, 0, 0], ["Pd", "2c", 0, 0.5, 0.25], ["Cu", "2d", 0, 0.5, 0.75], ["Si", "4e", 0, 0, 0.3894]], "relaxed_in": "r²SCAN", "starting_structure": "a guess, made by putting other elements into another crystal's structure, and relaxing or resizing it with learned potentials"}, "values": {"replaces": "Si", "heat_of_solution_from_its_element_eV": 1.09, "chemical_potential_of_the_replaced_atom_for_that_heat_from_its_element_eV": -0.35, "heat_of_solution_at_saturation_eV": 2.49, "change_of_volume_Å3_per_solute_atom": 5.8}, "ground_state": {"method": "r²SCAN", "program": "dft", "energy_above_hull_meV_per_atom": 0, "magnetic_order": "none"}, "notes_on_the_results": {"notes": ["Its heat of solution on Si is 1.09 eV, counted from trigonal Se (space group P3_121). That is for the growth of the host that favours the solute most, with a chemical potential, counted from the element at 0 K, of −0.35 eV for Si, in equilibrium with solid Pd₂Si from the Materials Project, solid ZrPdSi from the Materials Project and solid ZrCu₄Si₂ from Alexandria. The heat would be 2.65 eV on Zr, 2.71 eV on Cu and 2.77 eV on Pd, in the growth that favours each. So those differences needn't be site preferences. The Se prefers the site of Si to that of Cu by 1.97 eV where the host is grown poorest in Si, the site of Si to that of Zr by 1.20 eV where it is poorest in Zr, the site of Si to that of Cu by 1.27 eV where it is poorest in Cu, and the site of Si to that of Pd by 1.33 eV where it is poorest in Pd. At saturation the heat on Si is 2.49 eV, with chemical potentials, counted from the elements at 0 K, of −1.40 eV for Se and −0.35 eV for Si, in equilibrium with solid Pd₂Si from the Materials Project, solid ZrPdSi from the Materials Project, solid ZrSe₂ from the Materials Project and solid ZrCu₄Si₂ from Alexandria. That heat depends on how stable solid ZrCu₄Si₂ really is, for which only a predicted structure was used. The higher the heat at saturation, the less dissolves.", "With the Se on Si, relaxing moves the nearest atoms: 1 Si by 0.19 Å outwards; 2 Pd by 0.07 Å outwards; 2 Cu by 0.15 Å outwards. The Se ends 0.12 Å off the site, and as nearest neighbours has 1 Si at 2.35 Å, 2 Pd at 2.54 Å and 2 Cu at 2.61 Å. By the cell's stress and the host's bulk modulus, each atom of Se would swell the crystal by 5.8 Å³, or 39% of a mean atom's volume. For the fixed cell's strain, 0.01 eV has been taken off its energy there. This state has no moments, and no run started with one on the solute.", "On Zr the Se would change the volume by +9.0 Å³, ends 1.02 Å off the site, and has 4 Si at 2.46 to 2.64 Å, 1 Cu at 2.63 Å and 1 Zr at 2.86 Å. On Cu it would change the volume by +11.0 Å³, ends 0.53 Å off the site, and has 4 Si at 2.47 to 2.83 Å, 4 Pd at 2.75 Å and 2 Zr at 2.82 Å. On Pd it would change the volume by +9.5 Å³, ends 0.64 Å off the site, and has 2 Si at 2.36 Å, 2 Zr at 2.77 Å and 4 Cu at 2.78 Å.", "No site between the atoms was calculated. Each cell was relaxed again after the Se had been pushed 0.3 Å off its place, so that no symmetry could hold it. That lowered the cell's energy by 1.33 eV for the lone Se on Zr, 0.13 eV for the lone Se on Cu and 0.33 eV for the lone Se on Pd, and the results above are for those forms. A lower form may still have been missed. Zero-point motion and the entropy of vibrations are left out."]}, "run_times": {"this_property": ["Choice of a supercell: 2 s on 16 vCPUs (AMD EPYC).", "r²SCAN single point, 17 runs: from 31 s (5 atoms, 2,160 k-points) to 8.8 min (60 atoms, 180 k-points) on 16 vCPUs, summing to 44 min.", "r²SCAN relaxation in a fixed cell, 15 runs (60 atoms, 16 k-points): from 31 s (5 steps) to 2.3 min (9 steps) on 16 vCPUs (Intel Xeon), summing to 18 min.", "Together these used 17 vCPU-hours.", "Its runs, timed or not, include those on the perfect crystal, but not any shared ones behind its elements' energies and its competing phases."]}}